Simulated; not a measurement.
{"formula": "TlBaSBr", "space_group": "R3m", "property": "Bader charges", "method": {"name": "r²SCAN+rVV10, with Bader's analysis of the density", "program": "our DFT code", "known_error": "In our tests on over 100 crystals, our DFT code's and VASP's mean charges of an element differed by 0.01 e in the median, and by about 0.3 e at most, in perchlorates, where our DFT code's match a calculation with all the electrons."}, "notes": ["A Bader charge is not an oxidation state: in a salt it's usually smaller, and in an alloy it also counts how the atoms share the space.", "Our own script averages the atoms' charges, and gives any maximum of the density on a bond between two like atoms of a non-metal or metalloid to those atoms.", "The values leave out spin–orbit coupling.", "The remaining notes are on the crystal's structure and ground state.", "Without spin–orbit coupling, the gap in r²SCAN+rVV10 of a halide of Tl or Pb is typically about 10% too narrow.", "With spin–orbit coupling a gap in r²SCAN+rVV10 is usually too narrow, so it needn't be nearer the real one than the gap without."], "values": {"mean_charges_e": {"Tl": 0.58, "Ba": 1.48, "S": -1.27, "Br": -0.79}, "mean_basin_volumes_Å3": {"Tl": 35.8, "Ba": 27.3, "S": 34.3, "Br": 42.0}}, "structure": {"cell": {"a": 4.519, "c": 23.769}, "sites": [["Tl", "3a", 0, 0, 0], ["Ba", "3a", 0, 0, 0.1921], ["S", "3a", 0, 0, 0.5944], ["Br", "3a", 0, 0, 0.776]], "relaxed_in": "r²SCAN+rVV10", "starting_structure": "a calculated one from the Alexandria database"}, "ground_state": {"method": "r²SCAN+rVV10", "program": "our DFT code", "energy_above_hull_meV_per_atom": 63, "magnetic_order": "none"}, "run_times": {"this_property": ["Our DFT code, r²SCAN+rVV10 single point with Bader charges (4 atoms, 256 k-points): 23 s on 4 vCPUs (Intel Xeon)."]}}